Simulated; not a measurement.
{"formula": "CsBiSeS", "space_group": "R3m", "property": "spin–orbit splittings at the band edges", "method": {"name": "r²SCAN with spin–orbit coupling", "program": "dft", "known_error": "In our tests on 11 semiconductors with no atom heavier than tellurium, r²SCAN's split-off energies were typically 5% under the measured ones (in Carrier and Wei, arXiv:cond-mat/0403409), while its gaps are usually too narrow, and its spin splittings have had only one test against measurement (Sakano et al., arXiv:1205.3005)."}, "notes": ["The bands, and so the gap, were made self-consistent with spin–orbit coupling, with no atom moved.", "Coordinates of k are in the reciprocal axes of the conventional cell.", "The remaining notes are on the crystal's structure and ground state.", "Without spin–orbit coupling, the gap in r²SCAN+rVV10 of a compound of Pb, Bi or Po can be far wider than the real one, as it is in PbTe and Bi₂Te₃.", "With spin–orbit coupling a gap in r²SCAN+rVV10 is usually too narrow, so it needn't be nearer the real one than the gap without."], "values": {"r²SCAN_gap_without_the_coupling_eV": 1.53, "r²SCAN_gap_with_the_coupling_eV": 0.98, "valence_top_at": "near k = (0.23, 0.23, 1.5)", "conduction_bottom_at": "zone-boundary point k = (0, 0, 1.5)", "valence_spin_splitting_meV": 78, "conduction_spin_splitting_meV": 0, "conduction_spin_splitting_coefficient_α_eV_Å": "under 0.05"}, "structure": {"cell": {"a": 4.227, "c": 24.643}, "sites": [["Cs", "3a", 0, 0, 0], ["Bi", "3a", 0, 0, 0.4937], ["Se", "3a", 0, 0, 0.2276], ["S", "3a", 0, 0, 0.7654]], "relaxed_in": "r²SCAN+rVV10", "starting_structure": "a calculated one from the Open Quantum Materials Database"}, "ground_state": {"method": "r²SCAN+rVV10", "program": "dft", "energy_above_hull_meV_per_atom": 3, "magnetic_order": "none"}, "notes_on_the_results": {"notes": ["Without the coupling, neither edge is a threefold level that lies clear of the other bands, so no split-off energy is given.", "Spins at the valence edge: the band's two branches lie 78 meV apart. The edge is a valley away from the k-points at which time reversal makes them meet, so it has no linear coefficient. Of such points the band comes nearest to the edge at the zone-boundary point k = (0, 0, 1.5), 373 meV lower, near which its branches part by 2αk, with α of 0.53 eV Å across [0 0 1] and next to nothing along it.", "Spins at the conduction edge: the band's two branches lie within 1 meV of each other. Near the zone-boundary point k = (0, 0, 1.5) they have no splitting that is linear in k, or one with a coefficient under 0.05 eV Å. The fit gives about 0.043, which is too small to be resolved here."]}, "run_times": {"this_property": ["r²SCAN single point, 2 runs (4 atoms): 8 s (100 k-points) and 13 s (392 k-points) on 4 vCPUs (Intel Xeon).", "r²SCAN single point with band energies, 3 runs (4 atoms, 100 k-points): from 8 s (bands at 8 k-points) to 11 s (bands at 51 k-points) on 4 vCPUs (Intel Xeon), summing to 28 s.", "r²SCAN+SOC single point with band energies (4 atoms, 100 k-points, with a search for the band edges over many further k-points): 12 s on 16 vCPUs (Intel Xeon).", "Together these used 6.5 vCPU-minutes."]}}